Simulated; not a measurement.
{"formula": "MgTiWO6", "space_group": "P-31c", "property": "refractive index and optical absorption", "method": {"name": "r²SCAN by independent particles, moved to HSE06's gap, without excitons, local fields, phonons or spin–orbit coupling", "program": "dft", "known_error": "In our tests on 54 crystals with direct gaps over 1.2 eV, it missed the refractive index measured below the gap by 3% on average, while Abbe numbers were about a quarter too high, and absorption near the edge was often only half the measured."}, "notes": ["If p, d or f levels of W form a band edge, spin–orbit coupling mixes them, which can brighten a weak or forbidden transition, though not one that parity forbids.", "The onsets share the error of HSE06's gap. In our tests on 35 oxides of early transition metals to which it gave over 4 eV, HSE06's gap was always wider than the measured one, mostly an edge of absorption, by 1.0 eV on average.", "Coordinates of k are in the reciprocal axes of the conventional cell.", "The remaining notes are on the crystal's structure and ground state.", "In a wide-gap oxide of Ti, V, Nb, Ta, Mo or W, the gap in r²SCAN is typically 0 to 15% below the measured edge of absorption, by our tests."], "caution": "Some of these results are doubtful; see the notes after them.", "values": {"refractive_index_at_long_wavelengths": 2.22, "electronic_permittivity": 4.93, "refractive_index_at_589_nm": 2.3, "refractive_index_at_589_nm_by_polarisation": {"across c": 2.38, "along c": 2.14}, "birefringence_at_long_wavelengths": 0.216, "birefringence_at_589_nm": 0.242, "abbe_number": 21, "onset_of_direct_absorption_at_1_per_μm_eV": 4.53, "onset_above_band_gap_eV": 0.12, "onset_of_direct_absorption_at_10_per_μm_eV": 4.62, "direct_absorption_at_589_nm_per_μm": 0, "efficiency_of_an_ideal_solar_cell_0.5_μm_thick_by_direct_absorption_percent": 0.0}, "structure": {"cell": {"a": 5.034, "c": 9.008}, "sites": [["Mg", "2b", 0, 0, 0], ["Ti", "2c", "1/3", "2/3", 0.25], ["W", "2d", "2/3", "1/3", 0.25], ["O", "12i", 0.0059, 0.3557, 0.6345]], "relaxed_in": "r²SCAN", "starting_structure": "a calculated one from the Alexandria database"}, "ground_state": {"method": "r²SCAN", "program": "dft", "energy_above_hull_meV_per_atom": 83, "magnetic_order": "none"}, "notes_on_the_results": {"notes": ["Every transition is moved up by 1.09 eV, which makes the least direct gap 4.51 eV, as in HSE06. The band gap in HSE06 is 4.41 eV, and without phonons nothing is absorbed between the two.", "The transition across r²SCAN's least direct gap, at a point near k = (0.21, 0, 0), is weak: its Kane energy 2|p|²/m is 0.06 eV, as a mean over polarisations (0.05 across c and 0.10 along c). That is summed over the 2 transitions within about 0.03 eV of the lowest. The first transition at that point whose mean Kane energy is 1 eV or more lies 0.53 eV higher.", "The polarisations' onsets lie close together: their spread, from where one reaches 1 per μm to where all do, is 0.02 eV.", "Up to 12 eV, the mean ε₂, smoothed by 0.1 eV, has peaks of 9.1 at 5.8 eV, 5.1 at 8.9 eV and 5.0 at 11.3 eV.", "Spin–orbit coupling, which is left out, narrows the least direct gap by 0.10 eV, and may move the onsets by as much."]}, "run_times": {"this_property": ["HSE06 single point with band energies (18 atoms, 32 k-points, bands at 2 k-points): 19 s on 16 vCPUs (AMD EPYC).", "r²SCAN single point with independent-particle optics, 2 runs (18 atoms, 108 k-points): 14 s (1 k-point for the optics, 47 empty bands) and 11 min (67 empty bands, k·p interpolation between the k-points) on 4 vCPUs (AMD EPYC).", "Together these used 49 vCPU-minutes."]}}